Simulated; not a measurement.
{"formula": "Fr2TaOCl5", "space_group": "I4mm", "property": "electric field gradients and quadrupole couplings", "method": {"name": "r²SCAN+rVV10", "program": "dft", "known_error": "In our tests on 74 crystals, 83 quadrupole couplings of various elements lay typically 10% from the measured ones, and within 25% four times in five, though small ones can be far off."}, "notes": ["The gradients are for atoms at rest. Vzz is the tensor's principal value of largest size. A coupling is the size of eQVzz/h, for the isotope's tabulated quadrupole moment Q (Stone, IAEA, INDC(NDS)-0833, 2021). A site's number counts its element's sites in the structure's order.", "Spin–orbit coupling is left out, which can move the gradients at and beside Ta. In our tests it moved some heavy elements' by next to nothing, and Bi's in Bi₂Se₃ by over half.", "We haven't compared a gradient at Fr with measurement, so the known error doesn't cover it.", "The remaining notes are on the crystal's structure and ground state.", "Nearly all the compounds of Fr from which the hull is built are copies of like elements' compounds, so a missing competing phase is likelier than usual.", "The gap of a halide in r²SCAN+rVV10 is typically 25 to 35% too narrow, by our tests."], "caution": "Some of these results are doubtful; see the notes after them.", "values": {"sites": {"Fr": {"Vzz_1e21_V_per_m2": -10.5, "asymmetry": 0.93}, "Ta": {"Vzz_1e21_V_per_m2": -33.8, "asymmetry": 0.0, "isotope": "181Ta", "quadrupole_coupling_size_MHz": 2595, "highest_NQR_line_MHz": 556}, "O": {"Vzz_1e21_V_per_m2": -5.73, "asymmetry": 0.0, "isotope": "17O", "quadrupole_coupling_size_MHz": 3.55, "highest_NQR_line_MHz": 1.06}, "Cl1": {"Vzz_1e21_V_per_m2": 5.18, "asymmetry": 0.0, "Vzz_axis": "along c (towards a neighbouring Ta)", "isotope": "35Cl", "quadrupole_coupling_size_MHz": 10.2, "highest_NQR_line_MHz": 5.12}, "Cl2": {"Vzz_1e21_V_per_m2": 8.99, "asymmetry": 0.39, "Vzz_axis": "towards a neighbouring Ta", "isotope": "35Cl", "quadrupole_coupling_size_MHz": 17.8, "highest_NQR_line_MHz": 9.11}}}, "structure": {"cell": {"a": 7.059, "c": 10.868}, "sites": [["Fr", "4b", 0, 0.5, 0], ["Ta", "2a", 0, 0, 0.2298], ["O", "2a", 0, 0, 0.0697], ["Cl", "2a", 0, 0, 0.4729], ["Cl", "8c", 0.2403, 0.2403, 0.2504]], "relaxed_in": "r²SCAN+rVV10", "starting_structure": "a guess, made by putting other elements into another crystal's structure, with its cell estimated from like compounds, by learned potentials and a fit to DFT's volumes"}, "ground_state": {"method": "r²SCAN+rVV10", "program": "dft", "energy_above_hull_meV_per_atom": 0, "magnetic_order": "none"}, "notes_on_the_results": {"notes": ["By Löwdin's projections, Cl1's p orbital along the axis of Vzz holds 1.83 electrons, and the two across it 1.92 each on average; Cl2's p orbital along the axis of Vzz holds 1.72 electrons, and the two across it 1.88 each on average. These counts move charge from anions to cations, so they compare only between sites with like neighbours, and to about 0.03 electron. In our tests an imbalance of under 0.2 electron followed the gradient poorly.", "Where the asymmetry is near 1, Vzz's sign and axis say little."]}, "run_times": {"this_property": ["r²SCAN+rVV10 single point with electric field gradients (9 atoms, 144 k-points): 52 s on 4 vCPUs (Intel Xeon).", "r²SCAN+rVV10 single point (9 atoms, 144 k-points): 56 s on 4 vCPUs (Intel Xeon).", "Together these used 7.2 vCPU-minutes."]}}